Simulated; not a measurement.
{"material": "amorphous Be₀.₇Hf₀.₃O₁.₃ on InGaAs₂", "family": "amorphous insulators on silicon, germanium and other cubic channels", "design": {"channel": "InGaAs2", "host": "Be", "guest": "Hf", "share": 0.3, "nitrogen": 0}, "what": "one cell of amorphous Be₀.₇Hf₀.₃O₁.₃", "formula": "Be38Hf16O70", "method": "Quenched from the melt with the learned potential PET-MAD, which also gave the vibrations, and relaxed with its cell in r²SCAN (our DFT code). The gap with vibrations is from one snapshot, so its difference from the gap at rest is noisy. A gap is at Γ. It passes over one filled level for every 20 anions, and up to as many empty ones that are spread over fewer than ten atoms. The optical permittivity is from r²SCAN in VASP.", "check_against_measurements": {"summary": "This method failed its check, against internal photoemission from one group on 12 channels and photoemission from seven groups on silicon. Between channels, a change in the insulator's conduction edge over the channel's valence edge was 0.68 eV off (root mean square), where 0.5 was allowed and predicting no change gives 0.70. A change of insulator was 0.69 eV off for electrons, against 0.64, and 0.87 for holes, against 0.92. Without silica, both were about twice as far off as predicting no change. Against internal photoemission, the conduction edges of insulators other than silica lay 0.5 eV too low on silicon, on average, and 0.5 eV too high on germanium. Barriers for holes were 0.7 eV too high on average, and Al₂O₃'s and HfO₂'s on silicon 0.9 to 2.3 eV too high. Nine of the alloy channels weren't compared, SiGe among them. The channel's gap, which the barrier for electrons subtracts, is unchecked, as are the density, the permittivity and the bonds.", "properties": {}}, "caveats": ["By our own rule, a cell is partly crystallised if its cations' strongest Bragg peak is over half a perfect crystal's. Glassy ones have 0.15 to 0.4 of it, and some lie between.", "The hybrid's gaps of these glasses can miss those of real films by about 2 eV either way. Silica's is 9.9 eV against a measured 8.9 (Afanas'ev and Stesmans, 2000)."], "quench_ps": 15.3, "partly_crystallised": false, "density_g_cm3": 5.397, "optical_permittivity_zz": 3.199, "gap_ev": {"r2scan": 5.069, "hse06": 6.197, "dielectric_dependent_pbe0": 7.565, "dielectric_dependent_pbe0_with_vibrations": 7.276}, "cations": {"Be": {"anions_around": 3.553, "median_bond_angstrom": 1.598}, "Hf": {"anions_around": 6.062, "median_bond_angstrom": 2.093}}, "largest_force_left_ev_angstrom": 0.04, "structure_from_learned_potential": {"lattice_angstrom": [[11.018, 0.0, 0.0], [0.0, 11.018, 0.0], [0.0, 0.0, 11.018]], "sites_fractional": [["Hf", 0.6049, 0.68, 0.5001], ["O", 0.2487, 0.9585, 0.4834], ["Hf", 0.8556, 0.9306, 0.833], ["O", 0.4567, 0.3847, 0.0528], ["Be", 0.1197, 0.0124, 0.9902], ["O", 0.2429, 0.6084, 0.3337], ["O", 0.0067, 0.9337, 0.9366], ["Be", 0.6895, 0.9731, 0.1056], ["Be", 0.9349, 0.2187, 0.3481], ["O", 0.9866, 0.5594, 0.8275], ["O", 0.7191, 0.0656, 0.4439], ["O", 0.6822, 0.8384, 0.5584], ["Be", 0.5659, 0.115, 0.4351], ["Be", 0.6045, 0.2357, 0.6368], ["O", 0.3181, 0.5875, 0.0514], ["Be", 0.0179, 0.7538, 0.3889], ["O", 0.4249, 0.7654, 0.8325], ["Hf", 0.5118, 0.7612, 0.2246], ["O", 0.3737, 0.8207, 0.3338], ["Be", 0.8633, 0.2209, 0.7621], ["O", 0.5298, 0.5911, 0.1554], ["O", 0.3578, 0.9713, 0.7063], ["O", 0.6303, 0.7327, 0.9605], ["Be", 0.0952, 0.1835, 0.1583], ["O", 0.7407, 0.5524, 0.8329], ["O", 0.1104, 0.4416, 0.3925], ["Be", 0.356, 0.5303, 0.4145], ["Hf", 0.5948, 0.2823, 0.1238], ["O", 0.5809, 0.1476, 0.2861], ["O", 0.4063, 0.06, 0.1347], ["O", 0.1363, 0.0534, 0.6723], ["Be", 0.2496, 0.7511, 0.3268], ["Be", 0.3562, 0.9674, 0.8447], ["O", 0.6388, 0.1003, 0.0814], ["O", 0.8948, 0.3169, 0.4391], ["O", 0.7583, 0.3303, 0.0944], ["Be", 0.2334, 0.2158, 0.9736], ["Be", 0.7195, 0.1326, 0.3227], ["O", 0.5639, 0.577, 0.6527], ["O", 0.131, 0.4143, 0.712], ["Be", 0.15, 0.5142, 0.2736], ["O", 0.4809, 0.9685, 0.9223], ["Hf", 0.2896, 0.743, 0.9615], ["Hf", 0.1318, 0.219, 0.753], ["O", 0.2598, 0.9401, 0.9495], ["Hf", 0.1318, 0.0075, 0.338], ["Be", 0.5365, 0.0485, 0.1896], ["O", 0.1048, 0.7186, 0.974], ["Be", 0.9927, 0.4436, 0.7418], ["O", 0.5003, 0.542, 0.8959], ["Be", 0.3046, 0.1372, 0.185], ["O", 0.2301, 0.2318, 0.1134], ["Be", 0.7978, 0.7281, 0.2832], ["Be", 0.2152, 0.4969, 0.057], ["O", 0.2831, 0.128, 0.3261], ["O", 0.5649, 0.3539, 0.7138], ["O", 0.8353, 0.1676, 0.2606], ["O", 0.1255, 0.8181, 0.324], ["O", 0.9059, 0.4423, 0.6287], ["Be", 0.3878, 0.9558, 0.0414], ["Be", 0.8847, 0.295, 0.5813], ["O", 0.9558, 0.3221, 0.835], ["O", 0.9834, 0.2577, 0.1015], ["O", 0.9673, 0.1923, 0.651], ["O", 0.3088, 0.2437, 0.8562], ["Be", 0.1638, 0.5712, 0.4626], ["Hf", 0.6321, 0.0789, 0.8863], ["O", 0.883, 0.5397, 0.0291], ["O", 0.8712, 0.7517, 0.9089], ["O", 0.3429, 0.4511, 0.7414], ["Hf", 0.2205, 0.2836, 0.4059], ["Hf", 0.9971, 0.4051, 0.0006], ["O", 0.5832, 0.2453, 0.9262], ["Be", 0.2485, 0.9921, 0.6191], ["Be", 0.539, 0.5159, 0.2729], ["Be", 0.5565, 0.8285, 0.8843], ["O", 0.9055, 0.948, 0.6566], ["O", 0.8662, 0.5757, 0.2838], ["O", 0.3681, 0.3843, 0.3845], ["O", 0.6628, 0.7295, 0.3323], ["Hf", 0.9124, 0.5027, 0.4425], ["O", 0.4531, 0.7652, 0.5847], ["O", 0.6014, 0.9179, 0.1968], ["Be", 0.6253, 0.6075, 0.8996], ["Be", 0.3747, 0.9286, 0.4286], ["O", 0.0708, 0.1991, 0.3145], ["Be", 0.8538, 0.6049, 0.1463], ["Be", 0.5072, 0.3285, 0.3959], ["O", 0.5776, 0.3847, 0.2847], ["O", 0.3972, 0.8174, 0.0882], ["O", 0.0384, 0.6415, 0.473], ["Hf", 0.5318, 0.9378, 0.6407], ["O", 0.5789, 0.1072, 0.7043], ["O", 0.484, 0.5902, 0.3854], ["O", 0.5538, 0.2435, 0.4982], ["O", 0.2807, 0.5429, 0.5473], ["O", 0.1154, 0.0335, 0.1504], ["O", 0.8866, 0.8058, 0.3741], ["O", 0.6515, 0.8996, 0.7881], ["O", 0.1728, 0.4337, 0.9394], ["Be", 0.8653, 0.6029, 0.8942], ["Be", 0.8519, 0.2444, 0.1448], ["Be", 0.9941, 0.7992, 0.9693], ["O", 0.4893, 0.998, 0.4728], ["Be", 0.0074, 0.0552, 0.6077], ["O", 0.8112, 0.1084, 0.8382], ["O", 0.2353, 0.2746, 0.581], ["O", 0.1124, 0.4841, 0.1478], ["O", 0.2248, 0.6328, 0.8037], ["O", 0.7441, 0.5532, 0.5131], ["O", 0.7616, 0.2758, 0.66], ["O", 0.7528, 0.9298, 0.9948], ["Be", 0.0944, 0.6381, 0.8581], ["Be", 0.216, 0.4792, 0.8101], ["O", 0.1233, 0.1426, 0.92], ["Hf", 0.8258, 0.931, 0.4906], ["Be", 0.4544, 0.5308, 0.0465], ["Hf", 0.4564, 0.3573, 0.8616], ["Be", 0.7566, 0.7802, 0.0121], ["Be", 0.2535, 0.4166, 0.6291], ["Hf", 0.3994, 0.6311, 0.7062], ["Hf", 0.7122, 0.4607, 0.6795], ["O", 0.8066, 0.7365, 0.1395], ["O", 0.9934, 0.0243, 0.4601]]}, "structure_after_r2scan": {"lattice_angstrom": [[10.877, -0.131, -0.157], [-0.131, 11.079, 0.0], [-0.157, 0.0, 11.03]], "sites_fractional": [["Hf", 0.6053, 0.6801, 0.5039], ["O", 0.2489, 0.9494, 0.4844], ["Hf", 0.8468, 0.9316, 0.828], ["O", 0.4731, 0.3901, 0.0524], ["Be", 0.1365, 0.0015, 0.9338], ["O", 0.2388, 0.6081, 0.3347], ["O", 0.0137, 0.9307, 0.9157], ["Be", 0.6928, 0.981, 0.1049], ["Be", 0.9407, 0.1911, 0.3686], ["O", 0.9771, 0.5697, 0.8166], ["O", 0.7129, 0.0678, 0.4474], ["O", 0.6832, 0.8407, 0.562], ["Be", 0.5627, 0.12, 0.4316], ["Be", 0.6026, 0.2385, 0.6337], ["O", 0.3119, 0.5743, 0.0563], ["Be", 0.0172, 0.7493, 0.3927], ["O", 0.416, 0.7767, 0.8314], ["Hf", 0.5143, 0.7675, 0.2262], ["O", 0.3727, 0.8207, 0.3311], ["Be", 0.8585, 0.2261, 0.7657], ["O", 0.5313, 0.5981, 0.1571], ["O", 0.3604, 0.9661, 0.7025], ["O", 0.6298, 0.7396, 0.9612], ["Be", 0.1028, 0.1786, 0.1597], ["O", 0.7324, 0.5549, 0.8364], ["O", 0.1088, 0.439, 0.3967], ["Be", 0.3553, 0.5335, 0.4117], ["Hf", 0.6101, 0.2889, 0.1259], ["O", 0.5823, 0.1541, 0.2825], ["O", 0.4015, 0.0521, 0.1338], ["O", 0.1401, 0.0573, 0.6601], ["Be", 0.2457, 0.7503, 0.3263], ["Be", 0.3676, 0.9272, 0.8358], ["O", 0.6383, 0.1069, 0.0792], ["O", 0.8941, 0.3058, 0.4407], ["O", 0.7845, 0.3287, 0.106], ["Be", 0.236, 0.2187, 0.9757], ["Be", 0.7195, 0.1284, 0.324], ["O", 0.5638, 0.5809, 0.6576], ["O", 0.1243, 0.41, 0.7137], ["Be", 0.1439, 0.5096, 0.2768], ["O", 0.4879, 0.966, 0.925], ["Hf", 0.288, 0.7297, 0.9661], ["Hf", 0.1492, 0.2193, 0.7428], ["O", 0.2621, 0.9284, 0.9358], ["Hf", 0.1313, 0.008, 0.3467], ["Be", 0.5352, 0.0534, 0.1852], ["O", 0.1026, 0.718, 0.9732], ["Be", 0.9847, 0.4452, 0.7463], ["O", 0.4909, 0.5546, 0.8957], ["Be", 0.2869, 0.1128, 0.1837], ["O", 0.2351, 0.23, 0.1147], ["Be", 0.7998, 0.7292, 0.2869], ["Be", 0.2049, 0.4821, 0.0601], ["O", 0.2896, 0.1261, 0.3366], ["O", 0.5617, 0.3566, 0.7094], ["O", 0.8404, 0.1468, 0.2645], ["O", 0.1224, 0.8165, 0.3273], ["O", 0.9035, 0.4407, 0.6253], ["Be", 0.3875, 0.9527, 0.0364], ["Be", 0.8815, 0.2944, 0.5828], ["O", 0.9251, 0.3384, 0.841], ["O", 0.9876, 0.2322, 0.0935], ["O", 0.9691, 0.1985, 0.6621], ["O", 0.317, 0.2506, 0.8621], ["Be", 0.1615, 0.5684, 0.4633], ["Hf", 0.6304, 0.0894, 0.8844], ["O", 0.8814, 0.5457, 0.0302], ["O", 0.8661, 0.7554, 0.9102], ["O", 0.3388, 0.4522, 0.7458], ["Hf", 0.2273, 0.2824, 0.4034], ["Hf", 0.974, 0.3931, 0.011], ["O", 0.6007, 0.259, 0.9249], ["Be", 0.2504, 0.9881, 0.6168], ["Be", 0.5422, 0.5218, 0.2734], ["Be", 0.5586, 0.8365, 0.8876], ["O", 0.9045, 0.9555, 0.6538], ["O", 0.8636, 0.5799, 0.2862], ["O", 0.3713, 0.3911, 0.3782], ["O", 0.6653, 0.7355, 0.3378], ["Hf", 0.9092, 0.4934, 0.4409], ["O", 0.4526, 0.7648, 0.5854], ["O", 0.6058, 0.9252, 0.1972], ["Be", 0.6219, 0.6155, 0.9002], ["Be", 0.3734, 0.9275, 0.4243], ["O", 0.075, 0.1999, 0.3148], ["Be", 0.8535, 0.6105, 0.1471], ["Be", 0.5103, 0.3344, 0.3916], ["O", 0.5856, 0.3921, 0.2845], ["O", 0.3977, 0.8146, 0.0863], ["O", 0.0366, 0.6363, 0.4748], ["Hf", 0.5329, 0.9402, 0.6353], ["O", 0.574, 0.1111, 0.7036], ["O", 0.484, 0.5942, 0.3838], ["O", 0.5499, 0.2467, 0.494], ["O", 0.2821, 0.5442, 0.549], ["O", 0.1449, 0.0337, 0.1701], ["O", 0.8898, 0.8095, 0.3806], ["O", 0.6516, 0.9026, 0.7873], ["O", 0.1553, 0.4239, 0.9415], ["Be", 0.8621, 0.6058, 0.895], ["Be", 0.8642, 0.224, 0.1528], ["Be", 0.9952, 0.8012, 0.9599], ["O", 0.4882, 0.0003, 0.4688], ["Be", 0.0016, 0.0652, 0.6091], ["O", 0.8103, 0.1092, 0.8375], ["O", 0.2423, 0.2812, 0.5809], ["O", 0.1041, 0.4718, 0.1528], ["O", 0.2218, 0.6262, 0.8081], ["O", 0.7394, 0.5503, 0.5125], ["O", 0.7567, 0.2745, 0.6576], ["O", 0.7602, 0.936, 0.9992], ["Be", 0.0894, 0.6385, 0.8559], ["Be", 0.209, 0.474, 0.8167], ["O", 0.1328, 0.1383, 0.9066], ["Hf", 0.8222, 0.9342, 0.4883], ["Be", 0.4533, 0.532, 0.0516], ["Hf", 0.4637, 0.3651, 0.8619], ["Be", 0.7597, 0.787, 0.0162], ["Be", 0.2507, 0.4218, 0.6304], ["Hf", 0.3975, 0.6318, 0.7075], ["Hf", 0.7126, 0.462, 0.6806], ["O", 0.8075, 0.741, 0.1438], ["O", 0.9808, 0.0517, 0.4578]]}, "run_times": ["r²SCAN and HSE06 on the channel's crystal in our DFT code (8 atoms): 279 s on 16 vCPUs (AMD EPYC).", "melt, quench and vibrations of the glass with PET-MAD, 6 runs (124 atoms): 1,548 to 3,564 s each on 4 vCPUs (AMD EPYC, Intel Xeon).", "r²SCAN relaxation of the glass in our DFT code, 6 runs (124 atoms): 141 to 421 s each on 16 vCPUs (AMD EPYC, Intel Xeon).", "levels of the glass in our DFT code, once with HSE06 and twice with dielectric-dependent PBE0, 6 runs (124 atoms): 295 to 444 s each on 16 vCPUs (AMD EPYC).", "melt and quench of the insulator on the channel with PET-MAD, 10 runs (275 atoms): 703 to 1,201 s each on 16 vCPUs (AMD EPYC, Intel Xeon).", "r²SCAN relaxation of the stack in our DFT code, 10 runs (275 atoms): 259 to 824 s each on 16 vCPUs (AMD EPYC, Intel Xeon)."]}